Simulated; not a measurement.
{"formula": "Ba4CaZr5O15", "space_group": "I-42m", "property": "band gap under pressure", "method": {"name": "r²SCAN, from cells of slightly less and more volume with the shape and atoms relaxed, at 0 K", "program": "dft", "known_error": "In our tests of r²SCAN on nine mostly stiff crystals without moments, the gap's dE/d ln V was on average 1.0 eV from the measured one and its dE/dP 7 meV per GPa, though a soft crystal's error per GPa can be many times that."}, "notes": ["The remaining notes are on the crystal's structure and ground state.", "The gap in r²SCAN is typically 20 to 30% too narrow, by our tests."], "caution": "Some of these results are doubtful; see the notes after them.", "values": {"gap_slope_with_pressure_meV_per_GPa": 17.8, "gap_slope_with_log_volume_eV": -2.78, "least_direct_gap_slope_with_log_volume_eV": null, "hydrostatic_bulk_modulus_GPa": 156}, "structure": {"cell": {"a": 5.881, "c": 42.026}, "sites": [["Ba", "2a", 0, 0, 0], ["Ba", "2b", 0, 0, 0.5], ["Ba", "4e", 0, 0, 0.0999], ["Ba", "4e", 0, 0, 0.2011], ["Ba", "4e", 0, 0, 0.3988], ["Ca", "4e", 0, 0, 0.3002], ["Zr", "4d", 0, 0.5, 0.25], ["Zr", "8h", 0, 0.5, 0.0504], ["Zr", "8h", 0, 0.5, 0.1514], ["O", "4c", 0, 0.5, 0], ["O", "8h", 0, 0.5, 0.1009], ["O", "8h", 0, 0.5, 0.2007], ["O", "8i", 0.1954, 0.1954, 0.2541], ["O", "8i", 0.2051, 0.2051, 0.654], ["O", "8i", 0.2117, 0.2117, 0.85], ["O", "8i", 0.2298, 0.2298, 0.0504], ["O", "8i", 0.2299, 0.2299, 0.4497]], "relaxed_in": "r²SCAN", "starting_structure": "a calculated one from the Materials Project"}, "ground_state": {"method": "r²SCAN", "program": "dft", "energy_above_hull_meV_per_atom": 29, "band_gap_eV": 3.89, "magnetic_order": "none"}, "notes_on_the_results": {"notes": ["With 2% less and more volume (steps of 0.02 in ln V), and the shape and atoms relaxed, the pressure changes by +3.25 and −3.00 GPa, which is a bulk modulus of 156 GPa. Each 1% of volume changes a by 0.37% and c by 0.27%.", "The r²SCAN gap changes by +54 meV when squeezed and by −57 meV when stretched, so dE/d ln V is −2.78 eV and dE/dP is 17.8 meV per GPa.", "The least direct gap is given no slope, since the cell folds the bands of a smaller one.", "A small strain leads to a lower energy, so the structure may be unstable, and these results are for it with its symmetry kept.", "The remaining notes are on the crystal's structure and ground state.", "Learned potentials relaxed some other structures of this formula and put them higher, and DFT didn't calculate them, so one may still be lower."]}, "run_times": {"this_property": ["r²SCAN relaxation in a fixed cell, 5 runs (50 atoms, 81 k-points): from 46 s to 1.9 min (both of those: 6 steps) on 16 vCPUs, summing to 6.1 min.", "r²SCAN single point with band energies, 3 runs (50 atoms, 25 k-points, bands at 21 k-points): 16 to 48 s each on 16 vCPUs, summing to 99 s.", "Together these used 2.1 vCPU-hours."]}}